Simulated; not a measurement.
{"material": "amorphous SiO₂/largely crystalline HfO₂ with an oxide layer of 75% Be and 25% Ge", "family": "dipole layers between amorphous silica and largely crystalline hafnia", "design": {"dopant": "Be", "codopant": "Ge", "share": 25}, "added_cations_1e14_per_cm2": {"Be": 5.44, "Ge": 1.81}, "method": "Learned potentials made this structure. NEP89 quenched the two films, and PET-MAD relaxed them, and then, with every mass set to 25 u, melted the middle of the stack at 5000 K, held it at 3200 K for 4.5 ps, cooled it to 1400 K in 9 ps and then to 100 K, and relaxed it. r²SCAN at 500 eV (PAW, Γ point, dipole correction) then relaxed it for up to 12 steps, towards 0.12 eV/Å. Atoms tagged 0 stayed where the potentials put them, and those tagged 2 moved as one body. The undoped stacks' and crystalline oxides' values were calculated beforehand in the DFT code, with the same PAW files. A threshold shift is the vacuum step of a blank, which is the same stack with a layer of HfO₂, less this stack's.", "check_against_measurements": "This method missed its check: for six elements, differences between mean shifts were 0.32 V off, where 0.25 was allowed and predicting no change gives 0.44. That supports a large change's direction, and not its size. The other quantities are unchecked. No measured shift was compared for Be. No measured shift was compared for Ge.", "limits": "There is no silicon channel, gate metal or fixed charge, and the layer was put at the interface by hand. The potentials have no explicit long-range electrostatics. PET-MAD's energies favour large dipoles more than r²SCAN's do, so it probably exaggerates differences between layers. The slab's free faces can set its gap. The melt's height is fixed by an assumed volume for each oxide, which the added thickness mostly repeats.", "note": "This is one small glass. Its step scatters from glass to glass by 0.6 to 1.2 V, depending on the layer, so only the mean of many is a prediction. A state's shares are as the DFT code divides it among the atoms, and another division would give other shares.", "zero_of_the_shifts": "The blank only adds HfO₂ to HfO₂, which should shift nothing, yet its vacuum step lies 0.26 ± 0.05 V from that of the stack with no layer, for an unknown cause. So the zero of these shifts is unsure by about that much, and those from the blank were mostly more negative than the measured ones.", "threshold_shift_of_all_cells_V": {"mean": 0.095, "standard_error": 0.079, "cells": 124, "mean_from_the_stack_with_no_layer": 0.355}, "r2SCAN": {"vacuum_step_hafnia_less_silica_eV": -1.346, "slab_gap_eV": 3.898, "highest_filled_state_shares": {"O": 0.94, "Si": 0.0, "Hf": 0.01, "Be": 0.03, "Ge": 0.02}, "lowest_empty_state_shares": {"O": 0.53, "Si": 0.03, "Hf": 0.19, "Be": 0.02, "Ge": 0.23}, "threshold_shift_V": -0.147, "largest_force_left_eV_per_angstrom": 0.101, "dopants": {"Be": {"effective_coordination_number": 3.06, "oxygen_bond_angstrom": 1.591, "share_of_its_oxygens_on_Si": 0.19, "share_of_its_oxygens_on_Hf": 0.75}, "Ge": {"effective_coordination_number": 3.63, "oxygen_bond_angstrom": 1.742, "share_of_its_oxygens_on_Si": 0.29, "share_of_its_oxygens_on_Hf": 0.43}}, "Si_O_Si_bridges": 44, "oxygens_on_one_Si": 8, "O_O_bonds": 0}, "HSE06_on_that_structure": {"vacuum_step_hafnia_less_silica_eV": -1.447, "slab_gap_eV": 5.062}, "structure_from_the_learned_potentials": {"cell_angstrom": [10.5, 10.5, 28.0], "elements": "O Si Si O O Si Si O O Si O O Si O O O O O Si O O O O O O O O O Si O O Si O O O Si Si O O O Si O O O Si O O Si O O Si Si Si O Si O O O O Si O O Si Si Si O Si Si O O O O Hf Hf O Hf Hf O O O Hf Hf O O O O O O O O O O Hf O O O Hf Hf Hf O O O O O O Hf O Hf O O O O O O O O O Hf Hf Hf O O O Hf O O O Hf O O Hf Hf Hf O O Hf O O Hf O O Hf O Hf O Be O O O Be O Be Ge O Be Be O O Be O O Ge", "tags": "100010111110100100110000101010101110111100001000010111000110101000100110121112112212122212122221121221112221121211222221211111121211212222111122111111111111111111", "positions_angstrom": [[10.291, 0.093, 9.925], [2.773, 7.508, 6.071], [5.548, 6.995, 6.875], [3.584, 1.217, 7.816], [2.285, 2.294, 9.875], [3.217, 6.475, 8.581], [10.202, 5.133, 10.629], [0.634, 1.541, 11.876], [3.698, 0.244, 10.435], [4.606, 9.84, 11.418], [7.634, 2.649, 9.147], [2.497, 7.604, 7.67], [2.573, 9.768, 16.225], [8.548, 8.969, 5.913], [0.393, 4.509, 6.649], [2.29, 7.612, 12.05], [6.854, 7.806, 7.387], [10.115, 5.268, 9.012], [3.628, 1.514, 9.427], [4.58, 8.406, 10.639], [9.142, 8.653, 8.483], [6.147, 5.694, 6.113], [2.276, 0.732, 5.683], [8.913, 0.657, 7.45], [0.86, 4.106, 11.022], [10.33, 0.14, 5.306], [6.05, 9.795, 14.836], [8.212, 4.478, 7.357], [10.312, 0.197, 11.548], [4.796, 1.503, 5.533], [8.86, 4.491, 11.219], [2.027, 4.667, 6.603], [3.184, 6.294, 10.173], [8.781, 0.189, 12.114], [4.995, 2.287, 9.816], [0.05, 9.358, 8.904], [6.129, 3.324, 9.367], [4.1, 9.459, 12.896], [6.078, 10.466, 11.778], [3.881, 4.462, 14.597], [6.69, 4.342, 6.814], [7.545, 0.778, 5.19], [4.416, 7.71, 5.919], [2.776, 3.269, 6.193], [7.433, 0.72, 11.377], [5.593, 3.934, 7.956], [2.401, 5.958, 5.635], [9.656, 5.201, 7.465], [9.346, 6.672, 6.854], [7.378, 2.281, 11.825], [8.824, 0.057, 5.918], [1.641, 2.732, 11.312], [0.87, 7.899, 11.373], [0.937, 8.339, 9.807], [1.202, 10.078, 6.011], [2.55, 5.073, 8.091], [4.798, 6.534, 8.235], [10.292, 7.574, 14.136], [2.792, 3.049, 12.372], [6.364, 1.635, 5.946], [6.35, 4.357, 10.602], [6.475, 1.238, 7.529], [7.46, 3.912, 11.712], [3.366, 1.736, 6.3], [7.773, 1.135, 8.512], [0.888, 9.844, 7.601], [3.734, 7.21, 11.389], [8.456, 7.984, 7.179], [6.737, 3.186, 5.702], [10.417, 6.582, 11.363], [7.599, 0.243, 9.82], [1.851, 8.677, 5.417], [4.45, 3.788, 18.678], [4.535, 2.189, 22.385], [8.0, 1.186, 17.717], [8.316, 2.816, 18.71], [1.148, 8.97, 18.689], [2.784, 1.041, 22.809], [10.207, 1.99, 18.422], [3.12, 8.559, 17.2], [2.782, 10.107, 21.281], [6.287, 10.105, 21.28], [8.153, 4.16, 17.193], [4.534, 3.442, 20.803], [8.206, 6.819, 18.413], [6.286, 8.732, 22.75], [9.785, 8.732, 22.761], [8.045, 8.694, 20.798], [8.356, 9.292, 16.771], [2.782, 6.294, 22.81], [6.14, 9.995, 19.115], [4.534, 0.718, 20.994], [9.782, 4.852, 21.286], [8.034, 5.97, 20.99], [6.285, 1.04, 22.808], [2.798, 10.11, 19.247], [8.588, 8.405, 14.982], [4.534, 7.44, 22.382], [5.108, 8.106, 13.96], [1.026, 8.694, 20.798], [8.037, 3.444, 20.801], [0.696, 7.192, 18.058], [7.053, 7.375, 13.922], [5.634, 2.161, 18.48], [1.033, 0.721, 20.992], [2.781, 4.853, 21.288], [4.533, 5.967, 20.995], [1.248, 3.302, 18.634], [9.895, 9.949, 14.894], [6.286, 3.482, 22.756], [0.406, 9.289, 12.199], [8.036, 0.721, 20.989], [9.033, 6.669, 15.953], [9.751, 9.66, 19.003], [1.033, 3.443, 20.806], [2.78, 8.733, 22.749], [6.284, 6.292, 22.808], [8.036, 2.188, 22.383], [6.284, 4.854, 21.285], [6.638, 5.799, 17.432], [4.535, 8.692, 20.798], [1.592, 2.746, 14.965], [0.681, 4.302, 16.965], [4.454, 0.586, 18.51], [4.413, 7.051, 15.501], [4.699, 5.053, 17.127], [9.842, 4.501, 19.198], [8.036, 7.44, 22.381], [9.81, 4.6, 14.68], [9.78, 3.48, 22.759], [7.988, 3.548, 15.174], [9.655, 0.599, 16.757], [1.031, 7.441, 22.382], [2.692, 4.693, 19.204], [9.781, 6.288, 22.81], [9.784, 10.102, 21.283], [9.784, 1.037, 22.81], [1.032, 5.968, 20.994], [7.692, 8.774, 18.576], [6.305, 4.712, 19.135], [3.022, 2.246, 18.393], [9.918, 5.81, 17.626], [2.784, 3.483, 22.761], [1.033, 2.187, 22.388], [6.609, 2.08, 15.268], [4.458, 7.768, 16.919], [1.221, 10.314, 17.065], [4.68, 6.698, 12.584], [2.057, 9.331, 14.796], [4.298, 5.426, 15.636], [6.743, 5.245, 15.449], [0.6, 9.046, 14.252], [5.35, 0.884, 15.042], [4.132, 1.603, 14.072], [0.321, 3.48, 15.46], [6.881, 5.791, 14.017], [5.915, 7.7, 17.573], [7.255, 4.472, 13.23], [9.928, 6.144, 14.706], [9.557, 2.294, 15.672], [4.0, 0.292, 16.44], [3.051, 3.041, 14.117]]}, "structure_after_r2SCAN": {"cell_angstrom": [10.5, 10.5, 28.0], "elements": "O Si Si O O Si Si O O Si O O Si O O O O O Si O O O O O O O O O Si O O Si O O O Si Si O O O Si O O O Si O O Si O O Si Si Si O Si O O O O Si O O Si Si Si O Si Si O O O O Hf Hf O Hf Hf O O O Hf Hf O O O O O O O O O O Hf O O O Hf Hf Hf O O O O O O Hf O Hf O O O O O O O O O Hf Hf Hf O O O Hf O O O Hf O O Hf Hf Hf O O Hf O O Hf O O Hf O Hf O Be O O O Be O Be Ge O Be Be O O Be O O Ge", "tags": "100010111110100100110000101010101110111100001000010111000110101000100110121112112212122212122221121221112221121211222221211111121211212222111122111111111111111111", "positions_angstrom": [[10.253, 0.071, 9.931], [2.773, 7.508, 6.071], [5.548, 6.995, 6.875], [3.584, 1.217, 7.816], [2.267, 2.226, 9.895], [3.217, 6.475, 8.581], [10.138, 5.09, 10.624], [0.602, 1.446, 11.897], [3.706, 0.171, 10.395], [4.582, 9.792, 11.432], [7.63, 2.651, 9.144], [2.497, 7.604, 7.67], [2.26, 9.578, 16.312], [8.548, 8.969, 5.913], [0.393, 4.509, 6.649], [2.256, 7.604, 12.025], [6.854, 7.806, 7.387], [10.115, 5.268, 9.012], [3.619, 1.473, 9.432], [4.608, 8.343, 10.678], [9.142, 8.653, 8.483], [6.147, 5.694, 6.113], [2.276, 0.732, 5.683], [8.913, 0.657, 7.45], [0.72, 3.978, 10.988], [10.33, 0.14, 5.306], [5.7, 9.687, 15.003], [8.212, 4.478, 7.357], [10.246, 0.13, 11.56], [4.796, 1.503, 5.533], [8.753, 4.558, 11.244], [2.027, 4.667, 6.603], [3.167, 6.275, 10.167], [8.721, 0.166, 12.119], [4.986, 2.25, 9.812], [0.05, 9.358, 8.904], [6.108, 3.3, 9.361], [4.016, 9.407, 12.888], [6.029, 10.465, 11.809], [3.537, 4.359, 14.643], [6.69, 4.342, 6.814], [7.545, 0.778, 5.19], [4.416, 7.71, 5.919], [2.776, 3.269, 6.193], [7.382, 0.712, 11.387], [5.593, 3.934, 7.956], [2.401, 5.958, 5.635], [9.656, 5.201, 7.465], [9.346, 6.672, 6.854], [7.351, 2.28, 11.826], [8.824, 0.057, 5.918], [1.563, 2.65, 11.305], [0.837, 7.86, 11.344], [0.934, 8.324, 9.789], [1.202, 10.078, 6.011], [2.55, 5.073, 8.091], [4.798, 6.534, 8.235], [10.136, 7.374, 14.162], [2.667, 3.008, 12.396], [6.364, 1.635, 5.946], [6.281, 4.337, 10.598], [6.475, 1.238, 7.529], [7.374, 3.916, 11.729], [3.366, 1.736, 6.3], [7.773, 1.135, 8.512], [0.888, 9.844, 7.601], [3.704, 7.173, 11.396], [8.456, 7.984, 7.179], [6.737, 3.186, 5.702], [10.423, 6.526, 11.34], [7.55, 0.254, 9.823], [1.851, 8.677, 5.417], [4.058, 3.554, 18.724], [4.129, 1.907, 22.445], [7.618, 0.959, 17.726], [7.9, 2.582, 18.745], [0.76, 8.728, 18.756], [2.378, 0.759, 22.869], [9.816, 1.737, 18.458], [2.81, 8.359, 17.27], [2.376, 9.824, 21.341], [5.882, 9.823, 21.34], [7.793, 3.933, 17.228], [4.129, 3.16, 20.863], [7.869, 6.577, 18.423], [5.881, 8.45, 22.81], [9.379, 8.449, 22.821], [7.64, 8.412, 20.858], [8.062, 9.044, 16.814], [2.377, 6.011, 22.87], [5.774, 9.751, 19.176], [4.129, 0.435, 21.054], [9.376, 4.569, 21.346], [7.628, 5.688, 21.05], [5.88, 0.758, 22.868], [2.393, 9.87, 19.313], [8.419, 8.174, 15.045], [4.128, 7.158, 22.442], [4.864, 8.017, 14.059], [0.621, 8.412, 20.858], [7.631, 3.162, 20.861], [0.386, 6.917, 18.186], [6.809, 7.286, 14.041], [5.255, 1.929, 18.552], [0.628, 0.439, 21.052], [2.375, 4.571, 21.348], [4.127, 5.685, 21.055], [0.865, 3.029, 18.71], [9.66, 9.747, 14.939], [5.88, 3.2, 22.816], [0.288, 9.196, 12.178], [7.631, 0.438, 21.049], [8.901, 6.457, 15.993], [9.368, 9.4, 19.08], [0.628, 3.16, 20.866], [2.374, 8.451, 22.809], [5.879, 6.01, 22.868], [7.631, 1.905, 22.443], [5.879, 4.572, 21.345], [6.278, 5.558, 17.502], [4.13, 8.41, 20.858], [1.276, 2.587, 14.944], [0.328, 4.032, 17.036], [4.087, 0.338, 18.621], [4.13, 6.899, 15.557], [4.342, 4.841, 17.172], [9.445, 4.232, 19.258], [7.63, 7.158, 22.441], [9.556, 4.4, 14.701], [9.374, 3.197, 22.819], [7.708, 3.401, 15.185], [9.301, 0.403, 16.794], [0.625, 7.158, 22.442], [2.298, 4.439, 19.263], [9.376, 6.006, 22.87], [9.379, 9.82, 21.343], [9.378, 0.754, 22.87], [0.626, 5.686, 21.054], [7.338, 8.532, 18.614], [5.93, 4.451, 19.193], [2.638, 2.006, 18.476], [9.6, 5.565, 17.7], [2.378, 3.2, 22.821], [0.628, 1.905, 22.448], [6.272, 1.979, 15.304], [4.137, 7.571, 16.99], [0.859, 10.059, 17.115], [4.574, 6.618, 12.628], [1.842, 9.151, 14.845], [3.968, 5.291, 15.695], [6.47, 5.119, 15.495], [0.388, 8.845, 14.33], [5.013, 0.773, 15.138], [3.784, 1.457, 14.173], [0.007, 3.281, 15.485], [6.633, 5.699, 14.079], [5.571, 7.468, 17.671], [7.078, 4.435, 13.246], [9.769, 5.939, 14.737], [9.224, 2.087, 15.7], [3.634, 0.126, 16.553], [2.753, 2.922, 14.152]]}, "run_times": ["melt and quench of 2 cells with the learned potential PET-MAD, 64 runs (162 atoms): 2,275 to 5,627 s each on 4 vCPUs (AMD EPYC, Intel Xeon).", "r²SCAN relaxation, 128 runs (162 atoms): 109 to 960 s each on 16 vCPUs (AMD EPYC, Intel Xeon).", "HSE06 single point, 4 runs (162 atoms): 334 to 816 s each on 16 vCPUs (AMD EPYC, Intel Xeon)."]}